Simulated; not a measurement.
{"material": "amorphous SiO₂/largely crystalline HfO₂ with an oxide layer of 75% Sm and 25% Ti", "family": "dipole layers between amorphous silica and largely crystalline hafnia", "design": {"dopant": "Ti", "codopant": "Sm", "share": 75}, "added_cations_1e14_per_cm2": {"Sm": 5.44, "Ti": 1.81}, "method": "Learned potentials made this structure. NEP89 quenched the two films, and PET-MAD relaxed them, and then, with every mass set to 25 u, melted the middle of the stack at 5000 K, held it at 3200 K for 4.5 ps, cooled it to 1400 K in 9 ps and then to 100 K, and relaxed it. r²SCAN in our DFT code at 500 eV (PAW, Γ point, dipole correction) then relaxed it for up to 12 steps, towards 0.12 eV/Å. Atoms tagged 0 stayed where the potentials put them, and those tagged 2 moved as one body. The undoped stacks' and crystalline oxides' values were calculated beforehand in our DFT code, with the same PAW files. A threshold shift is the vacuum step of a blank, which is the same stack with a layer of HfO₂, less this stack's. The learned potential is poor for open 4f shells, so it melted Y in place of Sm, and only the DFT relaxation tells the two apart. There Sm is trivalent, with its 4f electrons held in the core, so their levels are left out of the gap.", "check_against_measurements": "This method missed its check: for six elements, differences between mean shifts were 0.32 V off, where 0.25 was allowed and predicting no change gives 0.44. That supports a large change's direction, and not its size. The other quantities are unchecked. No measured shift was compared for Sm. Measured with Ti alone, in other stacks: about +0.25 V for 1 nm of its oxide (Maeng et al., Applied Physics Letters 96, 082905, 2010).", "limits": "There is no silicon channel, gate metal or fixed charge, and the layer was put at the interface by hand. The potentials have no explicit long-range electrostatics. PET-MAD's energies favour large dipoles more than r²SCAN's do, so it probably exaggerates differences between layers. The slab's free faces can set its gap. The melt's height is fixed by an assumed volume for each oxide, which the added thickness mostly repeats.", "note": "This is one small glass. Its step scatters from glass to glass by 0.6 to 1.2 V, depending on the layer, so only the mean of many is a prediction. A state's shares are as our DFT code divides it among the atoms, and another division would give other shares.", "caution": "Some of these results are doubtful; see the notes after them.", "zero_of_the_shifts": "The blank only adds HfO₂ to HfO₂, which should shift nothing, yet its vacuum step lies 0.26 ± 0.05 V from that of the stack with no layer, for an unknown cause. So the zero of these shifts is unsure by about that much, and those from the blank were mostly more negative than the measured ones.", "threshold_shift_of_all_cells_V": {"mean": -0.375, "standard_error": 0.073, "cells": 128, "mean_from_the_stack_with_no_layer": -0.11}, "r2SCAN": {"vacuum_step_hafnia_less_silica_eV": -2.232, "slab_gap_eV": 3.171, "highest_filled_state_shares": {"O": 0.95, "Si": 0.04, "Hf": 0.0, "Sm": 0.01, "Ti": 0.0}, "lowest_empty_state_shares": {"O": 0.2, "Si": 0.01, "Hf": 0.01, "Sm": 0.01, "Ti": 0.77}, "threshold_shift_V": 0.688, "largest_force_left_eV_per_angstrom": 0.08, "dopants": {"Sm": {"effective_coordination_number": 5.2, "oxygen_bond_angstrom": 2.313, "share_of_its_oxygens_on_Si": 0.44, "share_of_its_oxygens_on_Hf": 0.59}, "Ti": {"effective_coordination_number": 3.69, "oxygen_bond_angstrom": 1.831, "share_of_its_oxygens_on_Si": 0.5, "share_of_its_oxygens_on_Hf": 0.38}}, "Si_O_Si_bridges": 41, "oxygens_on_one_Si": 14, "O_O_bonds": 0}, "structure_from_the_learned_potentials": {"cell_angstrom": [10.5, 10.5, 29.0], "elements": "O Si Si Si O O O Si O O O O O O O Si O O Si Si O O Si O O Si O O Si O Si O Si O Si O O O Si O O O O O Si Si O O O Si O O O O Si O O Si O O O O O Si O Si O Si Si Si O O O O O Hf O Hf O O Hf Hf Hf Hf Hf O O O Hf O O O O Hf O Hf O O O O O O O O O O O O O Hf O Hf Hf O Hf Hf O O O O Hf Hf O O O Hf O O Hf O Hf Hf Hf O O O Hf O O O O Hf O O O Sm O O Sm O O O O Sm O O Sm O O Sm Sm Ti O Ti O", "tags": "111010100110101011000100100011101000011111101111011010101000010100111010111121111111212121222221221212221222122122211111211122211122221122122121111111111111111111111", "positions_angstrom": [[10.392, 10.118, 12.276], [7.102, 9.934, 10.054], [2.433, 0.45, 11.04], [6.634, 8.382, 7.334], [8.553, 8.161, 12.347], [3.826, 2.789, 8.649], [6.79, 1.027, 9.848], [9.465, 2.589, 8.101], [0.504, 2.255, 7.638], [5.131, 10.448, 19.639], [3.832, 7.816, 13.396], [0.215, 10.23, 7.595], [7.436, 1.278, 14.648], [9.564, 5.928, 5.914], [2.637, 9.362, 11.313], [0.152, 10.073, 5.96], [1.073, 4.332, 12.693], [7.405, 3.716, 10.781], [8.408, 1.641, 5.665], [4.251, 2.934, 7.109], [5.741, 6.997, 7.336], [5.55, 8.395, 15.744], [5.97, 5.375, 7.256], [7.142, 5.053, 6.193], [8.5, 6.059, 9.89], [5.689, 0.572, 5.927], [8.088, 7.968, 6.79], [10.138, 7.206, 8.225], [1.264, 5.012, 14.168], [3.05, 0.468, 14.875], [7.127, 5.193, 10.104], [8.391, 1.663, 7.3], [3.688, 2.942, 10.25], [6.766, 9.087, 8.776], [2.854, 0.858, 5.972], [1.548, 0.157, 5.3], [4.211, 0.313, 5.257], [3.534, 2.997, 13.92], [9.997, 6.631, 9.737], [6.896, 9.714, 13.586], [3.725, 1.341, 10.65], [8.693, 9.808, 10.311], [2.206, 3.616, 10.486], [4.683, 4.481, 6.81], [9.585, 9.052, 11.43], [6.978, 8.413, 12.557], [6.2, 6.143, 10.977], [9.146, 2.248, 9.68], [3.076, 2.492, 6.047], [6.735, 0.846, 13.267], [0.477, 5.427, 10.185], [6.43, 4.784, 8.692], [10.473, 7.872, 10.723], [9.149, 4.119, 7.705], [10.269, 3.183, 16.259], [2.651, 0.53, 7.583], [2.266, 1.078, 12.605], [9.586, 7.378, 6.691], [9.504, 0.503, 5.266], [8.792, 3.213, 5.266], [6.974, 1.133, 5.076], [5.12, 1.072, 13.198], [6.045, 9.573, 6.421], [3.567, 1.409, 13.648], [5.433, 1.809, 6.963], [8.686, 4.574, 6.211], [1.334, 0.726, 9.843], [7.752, 2.155, 10.572], [1.579, 4.892, 11.239], [1.196, 0.878, 8.217], [7.662, 1.502, 12.104], [10.424, 8.464, 5.794], [8.331, 10.387, 19.502], [10.32, 6.264, 17.037], [10.096, 8.46, 18.207], [1.388, 7.006, 18.32], [10.221, 1.379, 22.109], [10.095, 4.036, 19.744], [3.407, 8.072, 18.15], [8.126, 5.059, 18.99], [3.334, 3.981, 19.807], [4.913, 1.434, 18.218], [8.763, 6.83, 18.313], [6.755, 9.19, 19.82], [6.721, 5.158, 23.497], [6.52, 2.782, 18.197], [4.973, 9.11, 23.862], [5.17, 5.148, 19.747], [4.973, 7.742, 22.391], [3.264, 0.144, 17.874], [3.217, 3.907, 21.911], [6.721, 6.626, 22.103], [10.225, 3.907, 21.914], [10.221, 5.156, 23.5], [3.219, 1.378, 22.106], [6.765, 3.814, 19.805], [4.968, 3.861, 23.862], [1.474, 9.106, 23.863], [9.587, 9.468, 15.263], [10.22, 6.626, 22.107], [1.273, 0.081, 19.633], [1.473, 3.86, 23.874], [1.47, 1.049, 23.924], [8.471, 1.053, 23.923], [1.606, 7.975, 16.49], [8.468, 6.304, 23.921], [6.728, 3.905, 21.914], [4.972, 1.051, 23.916], [2.837, 5.617, 18.72], [4.972, 2.492, 22.39], [6.729, 9.155, 21.908], [10.065, 9.501, 19.87], [1.471, 7.741, 22.389], [1.47, 6.303, 23.921], [8.472, 7.743, 22.389], [10.4, 7.639, 15.509], [10.489, 5.943, 19.468], [8.783, 3.635, 15.957], [2.816, 5.389, 14.576], [1.568, 8.067, 20.126], [10.221, 10.403, 23.494], [3.211, 9.436, 19.633], [8.516, 7.894, 20.259], [8.132, 7.242, 16.122], [3.223, 6.627, 22.107], [6.724, 10.407, 23.493], [10.223, 9.156, 21.907], [5.102, 5.784, 16.734], [4.844, 6.695, 18.541], [4.902, 7.98, 20.269], [1.47, 2.494, 22.398], [8.473, 2.496, 22.396], [3.22, 10.403, 23.493], [8.476, 3.861, 23.873], [6.73, 7.714, 18.369], [8.528, 2.84, 20.318], [3.22, 5.156, 23.498], [6.725, 1.378, 22.104], [0.261, 1.613, 16.078], [4.973, 6.303, 23.924], [8.475, 9.11, 23.864], [6.355, 6.657, 15.386], [3.22, 9.155, 21.906], [1.52, 8.748, 14.049], [0.84, 3.981, 15.336], [7.429, 9.72, 15.828], [0.356, 6.346, 14.088], [6.308, 9.156, 11.266], [0.59, 0.244, 14.187], [4.648, 3.832, 11.147], [0.078, 3.34, 17.889], [2.563, 6.178, 11.657], [4.676, 2.838, 16.278], [3.382, 8.903, 15.576], [1.422, 3.088, 20.192], [3.265, 2.741, 18.303], [6.874, 2.752, 16.062], [6.414, 7.153, 13.395], [5.712, 4.755, 14.446], [1.523, 1.538, 18.05], [4.75, 5.615, 12.363], [4.148, 4.166, 15.237], [6.224, 0.563, 16.969], [2.353, 7.996, 12.536], [4.95, 2.642, 20.26]]}, "structure_after_r2SCAN": {"cell_angstrom": [10.5, 10.5, 29.0], "elements": "O Si Si Si O O O Si O O O O O O O Si O O Si Si O O Si O O Si O O Si O Si O Si O Si O O O Si O O O O O Si Si O O O Si O O O O Si O O Si O O O O O Si O Si O Si Si Si O O O O O Hf O Hf O O Hf Hf Hf Hf Hf O O O Hf O O O O Hf O Hf O O O O O O O O O O O O O Hf O Hf Hf O Hf Hf O O O O Hf Hf O O O Hf O O Hf O Hf Hf Hf O O O Hf O O O O Hf O O O Sm O O Sm O O O O Sm O O Sm O O Sm Sm Ti O Ti O", "tags": "111010100110101011000100100011101000011111101111011010101000010100111010111121111111212121222221221212221222122122211111211122211122221122122121111111111111111111111", "positions_angstrom": [[10.393, 10.234, 12.178], [7.087, 9.994, 10.017], [2.433, 0.541, 11.027], [6.634, 8.382, 7.334], [8.538, 8.32, 12.388], [3.826, 2.789, 8.649], [6.778, 1.088, 9.813], [9.465, 2.589, 8.101], [0.504, 2.255, 7.638], [5.068, 10.782, 19.678], [3.798, 7.98, 13.382], [0.215, 10.23, 7.595], [7.443, 1.434, 14.634], [9.564, 5.928, 5.914], [2.625, 9.46, 11.308], [0.152, 10.073, 5.96], [1.022, 4.439, 12.694], [7.445, 3.774, 10.785], [8.408, 1.641, 5.665], [4.251, 2.934, 7.109], [5.741, 6.997, 7.336], [5.532, 8.557, 15.736], [5.97, 5.375, 7.256], [7.142, 5.053, 6.193], [8.489, 6.104, 9.878], [5.689, 0.572, 5.927], [8.088, 7.968, 6.79], [10.138, 7.206, 8.225], [1.176, 5.164, 14.15], [2.928, 0.752, 14.876], [7.131, 5.228, 10.089], [8.391, 1.663, 7.3], [3.726, 2.981, 10.241], [6.766, 9.087, 8.776], [2.854, 0.858, 5.972], [1.548, 0.157, 5.3], [4.211, 0.313, 5.257], [3.494, 3.228, 13.829], [9.984, 6.666, 9.736], [6.833, 9.846, 13.615], [3.753, 1.384, 10.646], [8.677, 9.861, 10.261], [2.274, 3.71, 10.532], [4.683, 4.481, 6.81], [9.567, 9.135, 11.395], [6.958, 8.556, 12.581], [6.21, 6.205, 10.938], [9.148, 2.267, 9.682], [3.076, 2.492, 6.047], [6.704, 0.968, 13.28], [0.463, 5.459, 10.176], [6.43, 4.784, 8.692], [10.426, 7.911, 10.729], [9.149, 4.119, 7.705], [10.111, 3.493, 16.262], [2.651, 0.53, 7.583], [2.263, 1.236, 12.556], [9.586, 7.378, 6.691], [9.504, 0.503, 5.266], [8.792, 3.213, 5.266], [6.974, 1.133, 5.076], [5.088, 1.249, 13.271], [6.045, 9.573, 6.421], [3.515, 1.619, 13.624], [5.433, 1.809, 6.963], [8.686, 4.574, 6.211], [1.334, 0.799, 9.84], [7.743, 2.206, 10.551], [1.566, 4.971, 11.24], [1.196, 0.878, 8.217], [7.627, 1.558, 12.086], [10.424, 8.464, 5.794], [8.27, 10.696, 19.445], [10.262, 6.522, 17.071], [10.046, 8.75, 18.219], [1.315, 7.314, 18.338], [10.142, 1.736, 22.12], [10.0, 4.377, 19.755], [3.333, 8.401, 18.153], [8.044, 5.392, 19.023], [3.267, 4.326, 19.82], [4.825, 1.762, 18.245], [8.7, 7.132, 18.313], [6.684, 9.53, 19.823], [6.642, 5.515, 23.509], [6.404, 3.142, 18.167], [4.893, 9.467, 23.874], [5.105, 5.487, 19.752], [4.893, 8.099, 22.403], [3.196, 0.468, 17.946], [3.137, 4.264, 21.923], [6.641, 6.982, 22.114], [10.145, 4.264, 21.926], [10.141, 5.513, 23.512], [3.139, 1.735, 22.118], [6.682, 4.131, 19.798], [4.888, 4.218, 23.874], [1.394, 9.463, 23.875], [9.565, 9.63, 15.253], [10.14, 6.983, 22.119], [1.192, 0.382, 19.696], [1.393, 4.217, 23.886], [1.39, 1.406, 23.936], [8.391, 1.41, 23.934], [1.531, 8.167, 16.473], [8.388, 6.661, 23.933], [6.648, 4.262, 21.926], [4.892, 1.408, 23.928], [2.782, 5.957, 18.744], [4.892, 2.849, 22.402], [6.649, 9.512, 21.92], [9.991, 9.801, 19.872], [1.391, 8.098, 22.4], [1.39, 6.66, 23.933], [8.392, 8.1, 22.401], [10.344, 7.805, 15.471], [10.408, 6.276, 19.499], [8.684, 4.072, 15.895], [2.707, 5.597, 14.576], [1.498, 8.384, 20.152], [10.141, 10.76, 23.506], [3.143, 9.757, 19.656], [8.433, 8.235, 20.279], [8.086, 7.434, 16.147], [3.143, 6.984, 22.118], [6.644, 10.764, 23.505], [10.144, 9.513, 21.919], [5.063, 6.045, 16.775], [4.771, 7.023, 18.538], [4.834, 8.306, 20.275], [1.391, 2.851, 22.41], [8.393, 2.853, 22.407], [3.14, 10.76, 23.505], [8.396, 4.218, 23.884], [6.669, 8.09, 18.351], [8.439, 3.17, 20.331], [3.14, 5.512, 23.51], [6.645, 1.734, 22.115], [-0.043, 1.884, 16.134], [4.893, 6.66, 23.936], [8.395, 9.467, 23.876], [6.326, 6.825, 15.391], [3.141, 9.512, 21.918], [1.45, 8.886, 14.0], [0.794, 4.132, 15.338], [7.395, 9.914, 15.962], [0.222, 6.458, 14.076], [6.303, 9.264, 11.27], [0.462, 0.501, 14.14], [4.745, 3.827, 11.105], [-0.078, 3.713, 17.883], [2.511, 6.277, 11.656], [4.477, 3.032, 16.275], [3.328, 9.111, 15.531], [1.332, 3.428, 20.191], [3.197, 3.101, 18.328], [6.763, 3.046, 15.955], [6.391, 7.281, 13.399], [5.653, 4.884, 14.532], [1.395, 1.861, 18.054], [4.724, 5.662, 12.345], [4.013, 4.356, 15.228], [6.098, 0.866, 16.993], [2.309, 8.117, 12.526], [4.877, 2.981, 20.282]]}, "notes_on_the_results": {"known_limit": "Where our DFT code holds a lanthanide's 4f shell in the core, it uses pslibrary's PAW files with an added f projector. That projector was set by agreement with VASP, so a repeat in VASP isn't wholly independent. "}, "run_times": ["melt and quench of 2 cells with the learned potential PET-MAD, 64 runs (165 atoms): 2,816 to 5,030 s each on 4 vCPUs (AMD EPYC, Intel Xeon).", "r²SCAN relaxation in our DFT code, 128 runs (165 atoms): 167 to 1,316 s each on 16 vCPUs (AMD EPYC, Intel Xeon).", "HSE06 single point in our DFT code, 4 runs (165 atoms): 504 to 948 s each on 16 vCPUs (AMD EPYC, Intel Xeon)."]}